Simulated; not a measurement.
{"formula": "CsCeTiS4", "space_group": "P2_1/m", "property": "relaxed structure and formation energy", "method": {"name": "r²SCAN+rVV10", "program": "dft", "known_error": "On compounds with a large volume per atom in our tests, it missed measured formation enthalpies by 0.06 eV per atom and volumes by 1.7% on average. Its competing phases and elements may have used any of our builds. Put on one zero, their energies agreed within 0.13 meV per atom in nine of ten, but about one magnetic run in fifty ended in another state."}, "notes": ["A learned potential took the relaxation's first steps, and DFT finished it. No distortion of lower symmetry was looked for, except any that an order of spins or orbitals brings, so the crystal may be unstable against one.", "The hull is built from a list of measured and predicted phases of these elements, in the same method. Most of those were relaxed by a learned potential and then loosely by DFT, which in a few left the potential's cell as it was.", "In our tests the cohesive energies of 22 transition metals missed by 0.4 eV per atom on average, and a compound carries its elements' errors in proportion.", "A label such as S1 counts that element's sites, in the structure's order.", "The formation energy is relative to bcc Cs, fcc Ce, ω-Ti (lower in r²SCAN+rVV10 than its usual form) and orthorhombic S₈.", "Our list of phases has no other structure of this formula, so none was compared.", "r²SCAN leaves the 4f electron of trivalent Ce at the Fermi level, which can make an insulator a metal. A partly filled 4f shell has several states in r²SCAN, and a calculation can end in one that is up to 0.1 eV per atom above the lowest.", "r²SCAN+rVV10 can choose the wrong magnetic order, or give one to a crystal that really has none.", "The moment on Ce is the spin alone, without the orbital moment, which opposes the spin and is usually larger."], "caution": "Some of these results are doubtful; see the notes after them.", "structure": {"cell": {"a": 6.774, "b": 6.734, "c": 9.429, "beta": 108.85}, "sites": [["Cs", "2e", 0.2286, 0.25, 0.4395], ["Ce", "2e", 0.2722, 0.25, 0.9518], ["Ti", "2e", 0.7164, 0.25, 0.8297], ["S", "2e", 0.9177, 0.25, 0.6819], ["S", "2e", 0.9236, 0.25, 0.0673], ["S", "4f", 0.4908, 0.5059, 0.798]], "relaxed_in": "r²SCAN+rVV10", "before_relaxation": {"source": "a calculated one from the Alexandria database", "space_group": "P2_1/m", "cell": {"a": 6.836, "b": 6.822, "c": 9.58, "beta": 108.1}, "sites": [["Cs", "2e", 0.2259, 0.25, 0.4373], ["Ce", "2e", 0.2774, 0.25, 0.9517], ["Ti", "2e", 0.726, 0.25, 0.8368], ["S", "2e", 0.9293, 0.25, 0.6905], ["S", "2e", 0.9333, 0.25, 0.0682], ["S", "4f", 0.4993, 0.5039, 0.8062]]}}, "values": {"formation_energy_eV_per_atom": -1.888, "energy_above_hull_meV_per_atom": 26, "cohesive_energy_eV_per_atom": 5.08, "band_gap_eV": 0.87, "gap_is_direct": false, "least_direct_gap_eV": 0.89, "density_g_per_cm3": 3.66, "volume_Å3_per_atom": 29.08, "magnetic_order": "ferromagnetic", "kind_of_order_is_decided_in_this_method": false, "net_moment_μB_per_formula_unit": 1.0, "dimensions_of_bonding": 3, "is_polar": false, "nearest_neighbours_Å": {"Ti–S": 2.23, "Ce–S": 2.88, "Cs–S": 3.45}, "neighbours": {"Cs": "8 S at 3.45 to 3.75 Å [1 more S at 4.49 Å]", "Ce": "8 S (6 at 2.88 to 2.94 and 2 at 3.60 Å) and 2 Ti at 3.55 and 3.56 Å [1 more S at 4.19 Å]", "Ti": "4 S (1 at 2.23, 1 at 2.24 and 2 at 2.26 Å) and 2 Ce at 3.55 and 3.56 Å [TiS₄ tetrahedron, angles 99 to 116°]", "S1": "1 Ti at 2.24 Å, 1 Ce at 2.88 Å and 3 Cs (1 at 3.57 and 2 at 3.59 Å)", "S2": "1 Ti at 2.23 Å, 3 Ce (1 at 2.90 and 2 at 3.60 Å) and 1 Cs at 3.45 Å", "S3": "1 Ti at 2.26 Å, 2 Ce at 2.90 and 2.94 Å and 2 Cs at 3.70 and 3.75 Å"}, "lowest_mixture_of_other_formulas": [{"formula": "Ce3S5", "space_group": "Pnma", "share_of_atoms": 0.381, "formation_energy_eV_per_atom": -2.321, "structure_is_by_analogy": true}, {"formula": "CsTi2S4", "space_group": "Pmmn", "share_of_atoms": 0.333, "formation_energy_eV_per_atom": -1.667, "structure_is_by_analogy": true}, {"formula": "Cs2TiS3", "space_group": "Cmcm", "share_of_atoms": 0.286, "formation_energy_eV_per_atom": -1.66, "structure_is_from": "the Materials Project"}], "energy_above_that_mixture_meV_per_atom": 26}, "notes_on_the_results": {"notes": ["The lowest orders that were compared lie within 1 meV per magnetic atom of each other, so in this method the crystal would order only below about 10 K, if at all, unless other pairs of spins couple more strongly.", "Through its 8 S, Ce shares edges with 4 Ce and 4 Ti, and corners with 2 Ce. Through its 4 S, Ti shares edges with 4 Ce. That count leaves out Cs.", "The magnetic order is undecided, since the lowest states are too close to rank with confidence.", "The band gap is indirect, from a point near k = (0.48, 0.4, −0.52) to Γ. Both edges of the gap belong to the majority spin. The least direct gap within one spin lies at a point near k = (0.15, 0.13, −0.07). Here k is in the reciprocal axes of the conventional cell.", "Beside the open 4f shell of trivalent Ce, the gap in r²SCAN+rVV10 usually opens at the 4f levels, and one of this size was typically a third of HSE06's in our tests."]}, "run_times": {"relaxation_and_ground_state": ["The learned potential PET-MAD, first guess at the structure, which DFT may not use (14 atoms): 13 s on 4 vCPUs (AMD EPYC).", "r²SCAN+rVV10 single point (14 atoms, 24 k-points, spin-polarised): 4.1 min on 4 vCPUs (Intel Xeon).", "r²SCAN+rVV10 single point, 14 runs (spin-polarised): from 32 s (14 atoms, 30 k-points, light settings) to 2.5 min (14 atoms, 96 k-points) on 16 vCPUs (Intel Xeon), summing to 17 min.", "r²SCAN+rVV10 relaxation (14 atoms, 54 k-points, spin-polarised, 8 steps): 5.2 min on 16 vCPUs (Intel Xeon).", "r²SCAN+rVV10 single point (14 atoms, 30 k-points, light settings): 17 s on 4 vCPUs (Intel Xeon).", "r²SCAN+rVV10 single point, 3 runs (28 atoms, spin-polarised): from 25 s (18 k-points, light settings) to 55 s (48 k-points) on 16 vCPUs (Intel Xeon), summing to 1.8 min.", "r²SCAN+rVV10 single point with band energies, 2 runs (14 atoms, 96 k-points, spin-polarised): 2.7 min (bands at 65 k-points) and 2.9 min (bands at 123 k-points) on 16 vCPUs (Intel Xeon).", "Together these used 8.1 vCPU-hours."]}}